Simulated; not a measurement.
{"formula": "Pt5InAs", "space_group": "P4/mmm", "property": "Seebeck coefficient against doping and temperature", "of": {"carriers": "electrons"}, "method": {"name": "Boltzmann equation at a constant relaxation time, on HSE06's bands with spin–orbit coupling, as our own script fitted them to its levels and r²SCAN's", "program": "The DFT code and BoltzTraP2 26.3.1", "known_error": "In our tests on five undoped semimetals at 300 K, it had the wrong sign in two, and missed the measured coefficients by 8 to 79 μV/K, while it gave another, Fe₂VAl, a false gap of about 1 eV. In later tests with the DFT code on ScAs and WSi₂, whose bands overlap by over 1 eV, it had the right signs, and missed their small coefficients by up to 7 μV/K. Our only test on a doped crystal whose bands overlap by over 0.1 eV in r²SCAN was Cu₃SbSe₄, which is really a semiconductor, and there it missed measured coefficients by up to 370 μV/K."}, "notes": ["Each mass is that of one parabolic band with as many electrons and the same conductivity or Seebeck coefficient. Those are of the electrons alone, and count the undoped crystal's own among them.", "The values without an axis are for grains of all orientations side by side.", "While one sign of carrier conducts, the coefficient depends on how the relaxation time changes with energy, and not on its length. The second set of values has scattering in proportion to the density of states, which in doped crystals missed measurements by more, nearly always falling short, and sometimes had the wrong sign. Among undoped semimetals it had the measured sign in CoSi, NbP, NbAs, TaAs and ScAs, but on r²SCAN's bands not in Fe₂VAl.", "Doping only moves the Fermi level in the static crystal's bands, which is crude at 10²¹ per cm³. Phonon drag and polarons are left out, and whether the crystal can be so doped or so heated isn't calculated."], "caution": "Some of these results are doubtful; see the notes after them.", "values": {"net_doping_per_cm3": [1e+18, 1e+19, 1e+20, 1e+21], "seebeck_coefficient_microvolt_per_K": {"300 K": [-2, -2, -2, -5], "600 K": [-4, -4, -4, -11], "900 K": [-6, -6, -7, -17]}, "seebeck_coefficient_with_scattering_by_density_of_states_microvolt_per_K": {"300 K": [14, 14, 16, 18], "600 K": [19, 20, 22, 32], "900 K": [18, 19, 21, 37]}, "seebeck_coefficient_by_axis_microvolt_per_K": {"a": {"300 K": [-3, -3, -3, -6], "600 K": [-4, -4, -5, -13], "900 K": [-5, -5, -6, -19]}, "c": {"300 K": [-1, 0, 0, -3], "600 K": [-3, -3, -3, -8], "900 K": [-7, -7, -7, -14]}}, "conductivity_over_relaxation_time_1e18_per_ohm_m_s": {"300 K": [200, 200, 200, 210], "600 K": [200, 200, 200, 210], "900 K": [200, 200, 200, 210]}, "conductivity_over_relaxation_time_by_axis_1e18_per_ohm_m_s": {"a": {"300 K": [160, 160, 160, 180], "600 K": [160, 160, 160, 180], "900 K": [170, 170, 170, 180]}, "c": {"300 K": [260, 260, 260, 270], "600 K": [260, 260, 260, 270], "900 K": [270, 270, 270, 280]}}, "undoped_seebeck_coefficient_microvolt_per_K": {"300 K": -2, "600 K": -4, "900 K": -6}, "undoped_seebeck_coefficient_with_scattering_by_density_of_states_microvolt_per_K": {"300 K": 14, "600 K": 19, "900 K": 18}, "undoped_seebeck_coefficient_by_axis_microvolt_per_K": {"a": {"300 K": -3, "600 K": -4, "900 K": -5}, "c": {"300 K": -1, "600 K": -3, "900 K": -7}}, "undoped_conductivity_over_relaxation_time_1e18_per_ohm_m_s": {"300 K": 200, "600 K": 200, "900 K": 200}, "undoped_conductivity_over_relaxation_time_by_axis_1e18_per_ohm_m_s": {"a": {"300 K": 160, "600 K": 160, "900 K": 170}, "c": {"300 K": 260, "600 K": 260, "900 K": 270}}, "undoped_carriers_of_each_sign_per_cm3": {"300 K": 1.2e+21, "600 K": 1.2e+21, "900 K": 1.3e+21}, "fermi_level_above_the_conduction_band_bottom_eV": {"300 K": [0.76, 0.76, 0.78, 0.9], "600 K": [0.75, 0.75, 0.77, 0.89], "900 K": [0.74, 0.74, 0.76, 0.88]}, "conductivity_mass_in_electron_masses": {"300 K": [0.47, 0.47, 0.47, 0.52], "600 K": [0.47, 0.47, 0.48, 0.52], "900 K": [0.48, 0.48, 0.48, 0.52]}, "seebeck_mass_in_electron_masses": {"300 K": [0.65, 0.65, 0.69, 1.1], "600 K": [0.69, 0.69, 0.73, 1.1], "900 K": [0.76, 0.77, 0.8, 1.2]}, "highest_power_factor_over_relaxation_time_1e10_W_per_m_K2_s": {"300 K": 0.44, "600 K": 2.4, "900 K": 5.9}, "doping_at_that_power_factor_per_cm3": {"300 K": 1e+21, "600 K": 1e+21, "900 K": 1e+21}, "seebeck_coefficient_at_that_power_factor_microvolt_per_K": {"300 K": -5, "600 K": -11, "900 K": -17}, "overlap_of_these_bands_eV": 1.4}, "structure": {"cell": {"a": 4.021, "c": 7.105}, "sites": [["Pt", "1a", 0, 0, 0], ["Pt", "4i", 0, 0.5, 0.2858], ["In", "1c", 0.5, 0.5, 0], ["As", "1b", 0, 0, 0.5]], "relaxed_in": "r²SCAN", "starting_structure": "a calculated one from the Materials Project"}, "ground_state": {"method": "r²SCAN", "program": "dft", "energy_above_hull_meV_per_atom": 0, "magnetic_order": "none"}, "notes_on_the_results": {"notes": ["The bands are r²SCAN's, corrected by a fit to HSE06's own levels at 54 k-points. Near the edges the fit misses a point that is left out of it by about 8 meV, on average.", "The bands have an overlap of 1.40 eV, against an overlap of 1.10 eV in r²SCAN with spin–orbit coupling. A narrow gap or an overlap can change much with the method, and these results with it. HSE06 was made self-consistent on a thin k-mesh, which can widen a narrow gap by about 0.05 eV.", "Within 0.3 eV of their bottom, the conduction bands have minima at M (one valley). Valleys with a barrier of under 15 meV between them count as one.", "BoltzTraP2 interpolated the bands from 814 k-points that symmetry leaves distinct, and misses further points in and around the overlap by about 7 meV.", "If the real crystal has a gap, even HSE06 may leave it too narrow or closed, since the structure was relaxed without one, which can move the bonds that set it.", "The undoped crystal's own electrons and holes change the coefficient by 10 μV/K or more up to 10²¹ per cm³ at 300 K, up to 10²¹ at 600 K and up to 10²¹ at 900 K, and the second set's often at heavier doping and lower temperature too. Those values hang on the overlap, and on giving electrons and holes the same relaxation time.", "The undoped values hang on the overlap, and the coefficient above all on the assumption that electrons and holes have the same relaxation time. At 300, 600 and 900 K the two sets disagree even in its sign, so the bands alone don't settle it.", "The highest power factor is sought among the dopings of 10¹⁷ to 10²¹ per cm³ that give the coefficient the carriers' own sign, and leave the Fermi level within 0.5 eV of the overlap. At 300, 600 and 900 K it is still rising at one of those limits. At 300, 600 and 900 K its coefficient is under 100 μV/K in size, so the carriers' own conduction of heat would leave a poor thermoelectric."]}, "run_times": {"this_property": ["r²SCAN+SOC single point with band energies, 13 runs (7 atoms, 400 k-points): from 11 s (bands at 10 k-points) to 26 s (bands at 90 k-points) on 16 vCPUs (AMD EPYC), summing to 4.0 min.", "Gaussian-process model of a hybrid's correction to the bands, 4 runs: 2 s each on 4 vCPUs (AMD EPYC), summing to 8 s.", "HSE06+SOC single point with band energies, 3 runs (7 atoms, 32 k-points, light settings): from 3.8 min (bands at 13 k-points) to 5.0 min (bands at 18 k-points) on 16 vCPUs (AMD EPYC), summing to 13 min.", "BoltzTraP2, band interpolation and Boltzmann transport (7 atoms, 12 bands, 814 irreducible k-points): 32 s on 4 vCPUs (AMD EPYC).", "BoltzTraP2, band interpolation and search for valleys (7 atoms, 12 bands, 814 irreducible k-points): 25 s on 4 vCPUs (AMD EPYC).", "Together these used 4.5 vCPU-hours."]}}